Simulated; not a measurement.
{"formula": "PdSnBi", "space_group": "F-43m", "property": "orbital make-up of the electronic states", "method": {"name": "r²SCAN+rVV10, with Löwdin's projections of the states", "program": "our DFT code", "known_error": "In our tests on 61 crystals, our DFT code and VASP agreed within 0.05 eV on a centre and 1 point on a share nine times in ten, but another choice of orbitals often changes a share by 10 to 60% of itself, and typically moves a centre by 0.1 eV, or by 0.3 for an early metal's d and 0.7 for a metal's p."}, "notes": ["Our DFT code projects the states on free atoms' orbitals, made orthogonal by Löwdin's method, and our own script averages over energy, so counts and shares are approximate.", "A shell's centre is the mean energy of the middle 80% of its filled states, over all its element's atoms, and its marks are the means around their 10% and 90% points. Its count includes its share of the bonds, so a formally empty shell has one too.", "Energies are from the Fermi level, and states are counted down to −12 eV, or −17 for Sn 5s, Sn 5p, Bi 6s and Bi 6p. A shell may have gaps between its marks, so its centre is a mean and needn't be a level. Weight in a distant band can pull a mark far out, and the centre too.", "Densities of states are of both spins, and are converged to about 5%, except beside narrow peaks and in dips. Those at the Fermi level are averaged over about 0.1 eV, so beside a steep edge they take in its tail.", "The rest of the states lies in shells that aren't named, such as most elements' outer s, or in no orbital, as between the atoms. Most metals' empty p shells aren't projected on, so their neighbours' counts and shares take in part of that weight.", "These states are calculated without spin–orbit coupling, which would split Bi 6p and Sn 5p."], "structure": {"cell": {"a": 6.635}, "sites": [["Pd", "4a", 0, 0, 0], ["Sn", "4c", 0.25, 0.25, 0.25], ["Bi", "4d", 0.75, 0.75, 0.75]], "relaxed_in": "r²SCAN+rVV10", "starting_structure": "a calculated one from the Alexandria database"}, "values": {"filled_shells": {"Pd 4d": {"electrons_per_atom": 9.3, "centre_eV": -3.4, "lower_mark_eV": -4.8, "upper_mark_eV": -2.0}, "Sn 5s": {"electrons_per_atom": 1.6, "centre_eV": -6.95, "lower_mark_eV": -9.1, "upper_mark_eV": -1.4}, "Sn 5p": {"electrons_per_atom": 2.4, "centre_eV": -3.11, "lower_mark_eV": -8.0, "upper_mark_eV": -0.5}, "Bi 6s": {"electrons_per_atom": 1.8, "centre_eV": -10.93, "lower_mark_eV": -12.2, "upper_mark_eV": -3.6}, "Bi 6p": {"electrons_per_atom": 3.0, "centre_eV": -3.42, "lower_mark_eV": -7.1, "upper_mark_eV": -0.6}}, "states_at_the_fermi_level_per_eV_per_atom": 0.63, "mean_states_per_eV_per_atom_in_ranges_from_the_fermi_level": {"−1.5 to 0 eV": 0.5, "−0.3 to 0 eV": 0.63, "0 to 0.3 eV": 0.56, "0 to 1.5 eV": 0.35}, "shares_at_the_fermi_level_percent": {"Sn 5p": 35, "Bi 6p": 30, "Pd 4d": 15, "Sn 5s": 9, "Bi 6s": 7, "the rest": 4}, "states_at_the_fermi_level_per_eV_per_atom_of_its_element": {"Pd 4d": 0.28, "Sn 5s": 0.17, "Sn 5p": 0.66, "Bi 6s": 0.13, "Bi 6p": 0.56}}, "ground_state": {"method": "r²SCAN+rVV10", "program": "our DFT code", "energy_above_hull_meV_per_atom": 125, "magnetic_order": "none"}, "notes_on_the_results": {"notes": ["Within 1.5 eV of the Fermi level the density of states, per eV and atom and averaged over about 0.1 eV, is highest (0.66) at −0.10 eV. Within 1.5 eV of the Fermi level it is lowest (0.18) at +0.75 eV."]}, "run_times": {"this_property": ["Our DFT code, r²SCAN+rVV10 single point with density of states (3 atoms, 9×9×9 k-mesh, 17×17×17 k-mesh for the density of states): 31 s on 4 vCPUs (Intel Xeon)."]}}